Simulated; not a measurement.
{"formula": "Sr2CoMoO6", "space_group": "P-1", "property": "electronic permittivity and Born charges", "method": {"name": "HSE06 perturbation theory, with the ions held, on the structure from r²SCAN+U (U = 2.3 eV on Co and 2.7 eV on Mo), in its magnetic order", "program": "dft", "known_error": "In our tests of HSE06 on 15 magnetic insulators, beside four in which it gave no value or didn't finish, the electronic permittivity was typically 6% from the measured one, and no crystal's mean error was much over 10%, except in two compounds of Eu, whose values were 20 and 51% too high."}, "notes": ["The indices and the reflectance, at normal incidence, hold well below the gap and above the vibrations, and the polarisability is by Clausius and Mossotti's relation. A single permittivity is a mean over directions, and the single index and the reflectance follow from the mean electronic permittivity. The principal indices are listed lowest first, and the birefringence is their spread.", "Tensors have x along a and y in the plane of a and b, and a Born tensor is that of the atom at its site's listed position, with a row for each direction of the field. An element's sites are numbered in the structure's order.", "The structure's stability wasn't tested in HSE06.", "The remaining notes are on the crystal's structure and ground state.", "In our tests on oxides, the gap in r²SCAN with a U missed measured ones by 0.5 eV on average, and was about as often too wide as too narrow.", "r²SCAN+U can choose the wrong magnetic order, or give one to a crystal that really has none.", "With a U, an order of the d orbitals can distort a crystal far more than it really does."], "caution": "The crystal's structure or ground state is in some doubt; see the notes after the results.", "structure": {"cell": {"a": 5.573, "b": 5.582, "c": 5.591, "alpha": 119.51, "beta": 119.88, "gamma": 90.26}, "sites": [["Sr", "2i", 0.2522, 0.747, 0.4996], ["Co", "1a", 0, 0, 0], ["Mo", "1e", 0.5, 0.5, 0], ["O", "2i", 0.2219, 0.7017, 0.9925], ["O", "2i", 0.2752, 0.2067, 0.9616], ["O", "2i", 0.2832, 0.2809, 0.5206]], "relaxed_in": "r²SCAN+U (U = 2.3 eV on Co and 2.7 eV on Mo)", "starting_structure": "a calculated one from the Materials Project"}, "values": {"electronic_permittivity": 4.89, "refractive_index": 2.21, "principal_refractive_indices": [2.207, 2.211, 2.215], "birefringence": 0.008, "reflectance_below_the_gap": 0.142, "electronic_polarisability_Å3_per_formula_unit": 16.7, "electronic_permittivity_tensor": [[4.88, 0.01, 0], [0.01, 4.88, 0.01], [0, 0.01, 4.9]], "born_charges_e": [{"site": "Sr", "mean": 2.57, "tensor": [[2.55, 0.05, 0.03], [-0.09, 2.54, 0.05], [-0.06, 0, 2.63]]}, {"site": "Co", "mean": 2.71, "tensor": [[2.69, -0.12, -0.04], [0.17, 2.79, -0.08], [0.05, 0.03, 2.64]]}, {"site": "Mo", "mean": 7.82, "tensor": [[7.85, 0.11, 0.03], [-0.06, 7.82, 0.04], [-0.05, 0, 7.79]]}, {"site": "O1", "mean": -2.62, "tensor": [[-3.43, 1.24, 0.02], [1.34, -2.67, 0.05], [-0.04, 0.05, -1.76]]}, {"site": "O2", "mean": -2.62, "tensor": [[-2.69, -1.31, -0.18], [-1.26, -3.42, -0.23], [-0.12, -0.15, -1.76]]}, {"site": "O3", "mean": -2.59, "tensor": [[-1.7, 0.02, 0.14], [-0.04, -1.75, 0.15], [0.22, 0.09, -4.33]]}]}, "ground_state": {"method": "r²SCAN+U", "program": "dft", "energy_above_hull_meV_per_atom": 0, "magnetic_order": "antiferromagnetic"}, "notes_on_the_results": {"notes": ["The remaining notes are on the crystal's structure and ground state.", "The crystal's relaxation began in space group I4/m with 10 atoms in the primitive cell, and didn't keep that symmetry."]}, "run_times": {"this_property": ["HSE06 single point (20 atoms, 24 k-points, spin-polarised): 5.8 min on 16 vCPUs (AMD EPYC).", "HSE06 DFPT permittivity and Born charges with their ground state (20 atoms, 24 k-points, further k-points of its own for the field's response, spin-polarised): 13 min on 32 vCPUs (Intel Xeon).", "Together these used 8.7 vCPU-hours."]}}